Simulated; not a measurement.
{"formula": "Na4AgF5", "space_group": "Immm", "property": "point defect", "of": {"defect": "interstitial Na"}, "method": {"name": "r²SCAN supercell at one k-point, searched from several starting structures in PBEsol, corrected for its size, and set against HSE06's band edges", "program": "VASP 6.6.1, with our DFT code for the band edges and the permittivity, and pydefect 0.10.1 for the correction"}, "notes": ["Charges from +1 to −1 were calculated, in a supercell of 60 atoms whose images lie 9.8 Å apart. There, at one mean-value k-point, away from Γ, VASP relaxed seven defect structures with PBEsol, and then, with r²SCAN, the best at each charge that the defect held. A relaxation stops, often at its first step in the second functional, once it is predicted to gain under 4 meV more in the first or 8 meV in the second, and that gain is counted. One that runs out of steps may have up to 50 meV left. The size correction (after Kumagai and Oba) uses a static permittivity of 5.4 to 6.7 by axis.", "F₂ is taken as no richer than at 1000 K and 1 bar, and all else is at 0 K.", "Only its likeliest places were calculated, so a lower one may have been missed. Only the nearest neighbours are listed, so longer bonds may be left out. HSE06 often makes so wide a gap too narrow, by a few tenths of an eV or, in the widest, by over 2 eV, so levels may lie further from one edge or both than is given, and one just inside the true gap may be missed. The edges' error also passes into the formation energies of charged states, and of those with a shallow or localised carrier.", "The remaining notes are on the crystal's structure and ground state.", "r²SCAN puts Cu's and Ag's filled d levels too high, so such a compound's gap is typically 1 to 2 eV too narrow, and can close."], "caution": "Some of these results are doubtful; see the notes after them.", "structure": {"cell": {"a": 3.266, "b": 4.675, "c": 16.746}, "sites": [["Na", "4i", 0, 0, 0.2043], ["Na", "4i", 0, 0, 0.3977], ["Ag", "2a", 0, 0, 0], ["F", "2d", 0.5, 0, 0.5], ["F", "4j", 0.5, 0, 0.1116], ["F", "4j", 0.5, 0, 0.3012]], "relaxed_in": "r²SCAN", "starting_structure": "a calculated one, made by putting other elements into a structure from the Materials Project or the Crystallography Open Database and relaxing it with the learned potential PET-OMat"}, "values": {"host_band_gap_eV": 3.68, "stable_charges": [1, 0], "further_charges_may_be_stable": true, "transition_levels": [{"charges": "+1/0", "above_valence_band_eV": null, "below_conduction_band_eV": null}], "formation_energy_with_fermi_level_at_valence_band_top_eV": {"+1": 2.44, "0": null, "-1": 8.3}, "formation_energy_with_fermi_level_in_mid_gap_eV": 4.27, "growth_for_these_energies": {"favours_the_defect": "most", "chemical_potentials_from_elements_at_0_K_eV": {"Na": -3.97}, "in_equilibrium_with": ["the phases into which the crystal would decompose, in its place", "solid NaF from the Materials Project", "solid NaAgF₂ (structure by analogy)", "solid NaAg₄F₄ from our own calculations"]}, "opposite_growth": {"chemical_potentials_from_elements_at_0_K_eV": {"Na": -4.11}, "in_equilibrium_with": ["the phases into which the crystal would decompose, in its place", "solid NaF from the Materials Project", "solid NaAgF₂ (structure by analogy)", "solid Na₂AgF₄ from the Materials Project"], "adds_to_formation_energy_eV": 0.14}, "unpaired_electrons": {"+1": 0, "0": 1}}, "ground_state": {"method": "r²SCAN", "program": "our DFT code", "energy_above_hull_meV_per_atom": 15, "magnetic_order": "none"}, "notes_on_the_results": {"notes": ["Aligned by the mean electrostatic potential, HSE06's valence-band top lies 1.03 eV below r²SCAN's, and its conduction-band bottom 0.46 eV above r²SCAN's, whose gap is 2.19 eV with the supercell's settings. Unless it is said below, a deep level stays put while those edges move, so its depth changes by that edge's shift.", "It isn't known whether the defect can turn negative.", "At a charge of +1, it has 4 F at 2.05 to 2.10 Å, 3 Na at 2.45 Å and 1 Ag at 2.50 Å. At a charge of 0 the defect has the localised electron. It is shared by two Ag, which close from 3.30 to 2.91 Å and hold 35% and 14% of its orbital.", "At a charge of −1 it or the atoms near it can rearrange, but the best such structure that was found misses being stable by 0.08 eV where it comes nearest: it has 4 F at 2.07 to 2.21 Å and 1 Na at 2.52 Å, and 3 Ag atoms have moved 0.6 to 0.8 Å off their sites.", "These energies put the crystal 15 meV per atom above its competing phases of other formulas, which is within the functional's error, so it is taken as level with them, which narrows the chemical potentials' range or fixes them. From its element at 0 K, whatever else that would form, it costs 3.97 eV less.", "The following capture's numbers are only for information, and aren't settled, since the energy of one of its two charges isn't. At a charge of 0 the defect can capture a hole from the valence-band top, which frees 2.10 eV. The atoms then move, by 6.5 amu^½ Å in mass-weighted distance, and give 1.25 eV to phonons, so the emission peaks at 0.85 eV. Of that relaxation, 0.60 eV is the correction for the cell's size, mostly for the ions' polarisation beyond it. The motion and its forces are only those within the cell. By the forces that set off that motion, the phonons' mean energy is 34 meV, and so the Huang–Rhys factor is 37. That makes the band 0.48 eV wide at half its height in the cold, and 0.64 eV at 300 K. The two states' parabolas cross 0.15 eV up, which is the classical barrier to capture without light. Any error in HSE06's gap passes into these energies.", "At a charge of 0 the electron is loosely trapped. In our tests such ones came out up to 1.1 eV deeper than in HSE06, so that charge's energy and levels aren't settled.", "These numbers aren't settled, and are only for information. With the Fermi level at the valence-band top, the formation energy came out at 4.54 eV at a charge of 0. A localised carrier's energy is from an orbital of the distorted cell without it, and moves with its band edge from r²SCAN to HSE06. Counted from the valence-band top, the runs put the level (+1/0) at 2.10 eV."], "on_the_method": {"known_error": "This sort of defect wasn't checked systematically, but donors' levels deeper than 0.1 eV were 0.4 eV from measured ones on average, and anion vacancies' 0.6 eV; formation energies were 0.5 eV off for Schottky and Frenkel pairs, nearly all in halides, and a like calculation of neutral oxygen vacancies was 0.8 eV off."}}, "run_times": {"this_property": ["Our DFT code, r²SCAN single point (10 atoms, 80 k-points): 6 s on 4 vCPUs (Intel Xeon).", "Our DFT code, HSE06 single point with band energies (10 atoms, 100 k-points, bands at 1 k-point): 17 s on 16 vCPUs (AMD EPYC).", "Our DFT code, r²SCAN single point with band energies (10 atoms, 200 k-points, bands at 4 k-points): 12 s on 4 vCPUs (Intel Xeon).", "Our DFT code, r²SCAN DFPT Γ-point phonons, permittivity and Born charges with their ground state (10 atoms, 80 k-points, further k-points of its own for the field's response): 33 s on 16 vCPUs (Intel Xeon).", "pydefect, finite-size charge corrections, 11 runs: 2 to 3 s each on 4 vCPUs (AMD EPYC), summing to 23 s.", "Its runs, timed or not, include those on the perfect crystal, and any on an element, but not those behind its hull of competing phases."]}}